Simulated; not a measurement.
{"formula": "Sc4NbRu5", "space_group": "P4/mmm", "property": "plasma frequency and Fermi velocity", "method": {"name": "r²SCAN", "program": "The DFT code and BoltzTraP2 26.3.1", "known_error": "In our tests on 28 metals, its plasma frequencies missed the measured ones by 13% in the median and were mostly too high, most of all in the magnets Fe and FeSn, at 1.7 and 2.6 times the measured."}, "notes": ["BoltzTraP2 interpolated the bands from 840 irreducible k-points. The sums over the Fermi surface are at 300 K, without spin–orbit coupling. The plasma frequency is Drude's, unscreened. All electrons are taken to have one mean free path λ, which isn't calculated. Correlations that make electrons heavier are left out."], "values": {"plasma_frequency_eV": 5.67, "rms_fermi_velocity_1e5_m_per_s": 6.46, "resistivity_times_mean_free_path_1e-16_ohm_m2": 10.6, "lowest_plasma_frequency_eV": 4.57, "highest_plasma_frequency_eV": 6.15, "resistivity_times_mean_free_path_along_best_axis_1e-16_ohm_m2": 9.3, "resistivity_times_mean_free_path_along_worst_axis_1e-16_ohm_m2": 14.4}, "structure": {"cell": {"a": 3.179, "c": 16.025}, "sites": [["Sc", "2g", 0, 0, 0.2028], ["Sc", "2g", 0, 0, 0.4006], ["Nb", "1a", 0, 0, 0], ["Ru", "1d", 0.5, 0.5, 0.5], ["Ru", "2h", 0.5, 0.5, 0.0934], ["Ru", "2h", 0.5, 0.5, 0.2979]], "relaxed_in": "r²SCAN", "starting_structure": "a calculated one from the Alexandria database"}, "ground_state": {"method": "r²SCAN", "program": "dft", "energy_above_hull_meV_per_atom": 22, "magnetic_order": "none"}, "notes_on_the_results": {"notes": ["The plasma frequency is 6.15 eV in the ab plane and 4.57 along c, with a root mean square of 5.67. On their own k-mesh, these sums have 0.48 states per eV and atom at the Fermi level.", "The resistivity times λ is 9.30 × 10⁻¹⁶ Ω m² in the ab plane and 14.4 along c, with a harmonic mean of 10.6."]}, "run_times": {"this_property": ["r²SCAN single point with band energies (10 atoms, 288 k-points, bands at 63 k-points): 17 s on 4 vCPUs (AMD EPYC).", "r²SCAN single point with band energies, 6 runs (10 atoms, 288 k-points): from 11 s (bands at 144 k-points) to 27 s (bands at 330 k-points) on 16 vCPUs (AMD EPYC), summing to 2.0 min.", "BoltzTraP2, band interpolation and Boltzmann transport, 4 runs (10 atoms, 10 bands): from 7 s (63 irreducible k-points) to 20 s (840 irreducible k-points) on 4 vCPUs (AMD EPYC), summing to 51 s.", "Together these used 36 vCPU-minutes."]}}